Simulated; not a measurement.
{"formula": "Ca4AuGe3", "space_group": "Pmm2", "property": "relaxed structure and formation energy", "method": {"name": "r²SCAN", "program": "our DFT code", "known_error": "On alloys and other crystals with few anions or none in our tests, it missed measured formation enthalpies by 0.05 eV per atom and volumes by 1.5% on average. Its competing phases and elements may have used any of our builds. Put on one zero, their energies agreed within 0.13 meV per atom in nine of ten, but about one magnetic run in fifty ended in another state."}, "notes": ["A learned potential took the relaxation's first steps, and DFT finished it. No distortion of lower symmetry was looked for, except any that an order of spins or orbitals brings, so the crystal may be unstable against one.", "The values with spin–orbit coupling rest on a further run, with no atom moved. All the others leave it out. In our tests on six compounds, our DFT code and VASP differed by 0.01 eV per atom on average in the coupling's effect on the formation energy.", "The hull is built from a list of measured and predicted phases of these elements, in the same method. Most of those were relaxed by a learned potential and then loosely by DFT, which in a few left the potential's cell as it was.", "In our tests the cohesive energies of 22 transition metals missed by 0.4 eV per atom on average, and a compound carries its elements' errors in proportion.", "The states at the Fermi level are averaged over about 0.1 eV.", "A label such as Ca1 counts that element's sites, in the structure's order.", "The formation energy is relative to fcc Ca, fcc Au and diamond Ge.", "Our list of phases has no other structure of this formula, so none was compared."], "values": {"formation_energy_eV_per_atom": -0.731, "energy_above_hull_meV_per_atom": 50, "cohesive_energy_eV_per_atom": 3.66, "band_gap_eV": 0.0, "states_at_fermi_level_per_eV_per_atom": 0.54, "unenhanced_sommerfeld_coefficient_mJ_per_K2_per_mol_of_atoms": 1.26, "density_g_per_cm3": 4.76, "volume_Å3_per_atom": 25.07, "magnetic_order": "none", "formation_energy_with_spin_orbit_eV_per_atom": -0.741, "band_gap_with_spin_orbit_eV": 0.0, "states_at_fermi_level_with_spin_orbit_per_eV_per_atom": 0.44, "dimensions_of_bonding": 3, "is_polar": true, "nearest_neighbours_Å": {"Ge–Ge": 2.57, "Au–Ge": 2.69, "Ca–Ge": 3.08, "Ca–Au": 3.09}, "neighbours": {"Ca1": "6 Ge (4 at 3.11 and 2 at 3.26 Å), 1 Au at 3.12 Å and 6 Ca (2 at 3.70 and 4 at 3.88 Å)", "Ca2": "5 Ge (4 at 3.08 and 1 at 3.18 Å), 2 Au at 3.30 Å and 6 Ca (2 at 3.70 and 4 at 3.88 Å)", "Ca3": "7 Ge (5 at 3.10 and 2 at 3.23 Å) and 6 Ca (2 at 3.70 and 4 at 3.88 Å)", "Ca4": "4 Au at 3.09 Å, 3 Ge (1 at 3.23 and 2 at 3.31 Å) and 6 Ca (2 at 3.70 and 4 at 3.88 Å)", "Au": "2 Ge at 2.69 Å (98° apart) and 7 Ca (4 at 3.09, 1 at 3.12 and 2 at 3.30 Å)", "Ge1 and Ge3": "2 Ge at 2.57 Å (104° apart) and 7 Ca at 3.10 to 3.26 Å", "Ge2": "2 Au at 2.69 Å (98° apart) and 7 Ca (4 at 3.08, 1 at 3.10 and 2 at 3.31 Å)"}, "lowest_mixture_of_other_formulas": [{"formula": "CaGe", "space_group": "Cmcm", "share_of_atoms": 0.75, "formation_energy_eV_per_atom": -0.757, "structure_is_from": "the Materials Project"}, {"formula": "CaAu", "space_group": "P2_1/m", "share_of_atoms": 0.25, "formation_energy_eV_per_atom": -0.853, "structure_is_by_analogy": true}], "energy_above_that_mixture_meV_per_atom": 50}, "structure": {"cell": {"a": 4.038, "b": 4.477, "c": 11.094}, "sites": [["Ca", "1a", 0, 0, 0], ["Ca", "1b", 0, 0.5, 0.4997], ["Ca", "1c", 0.5, 0, 0.7203], ["Ca", "1d", 0.5, 0.5, 0.2204], ["Au", "1a", 0, 0, 0.2812], ["Ge", "1b", 0, 0.5, 0.7867], ["Ge", "1c", 0.5, 0, 0.4408], ["Ge", "1d", 0.5, 0.5, 0.9297]], "relaxed_in": "r²SCAN", "before_relaxation": {"source": "a calculated one from the Alexandria database", "space_group": "Pmm2", "cell": {"a": 4.187, "b": 4.445, "c": 11.011}, "sites": [["Ca", "1a", 0, 0, 0], ["Ca", "1b", 0, 0.5, 0.4979], ["Ca", "1c", 0.5, 0, 0.7198], ["Ca", "1d", 0.5, 0.5, 0.22], ["Au", "1a", 0, 0, 0.2848], ["Ge", "1b", 0, 0.5, 0.786], ["Ge", "1c", 0.5, 0, 0.4378], ["Ge", "1d", 0.5, 0.5, 0.9308]]}}, "notes_on_the_results": {"notes": ["Weak moments appear on a coarse mesh of k-points, but the finest leaves only a net 0.15 μB in its cell of 8 atoms, which counts as a trace."]}, "run_times": {"relaxation_and_ground_state": ["The learned potential PET-MAD, first guess at the structure, which DFT may not use (8 atoms): 22 s on 4 vCPUs (Intel Xeon).", "Our DFT code, r²SCAN single point, 4 runs (8 atoms): from 14 s (168 k-points, light settings) to 30 s (168 k-points, spin-polarised, light settings) on 4 vCPUs (AMD EPYC), summing to 93 s.", "Our DFT code, r²SCAN single point (8 atoms, 432 k-points, spin-polarised): 32 s on 16 vCPUs (AMD EPYC).", "Our DFT code, r²SCAN relaxation, 2 runs (8 atoms, spin-polarised, 7 steps): 42 s (196 k-points) and 70 s (432 k-points) on 16 vCPUs (AMD EPYC).", "Our DFT code, r²SCAN single point with band energies (8 atoms, 240 k-points, bands at 225 k-points): 14 s on 16 vCPUs (AMD EPYC).", "Our DFT code, r²SCAN single point with density of states (8 atoms, 147 k-points, 1,176-point k-mesh for the density of states): 13 s on 16 vCPUs (AMD EPYC).", "Our DFT code, r²SCAN+SOC single point with density of states (8 atoms, 147 k-points, 1,176-point k-mesh for the density of states): 50 s on 16 vCPUs (AMD EPYC).", "Together these used 67 vCPU-minutes."]}}